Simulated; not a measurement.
{"formula": "BaMg2Ga", "space_group": "P4/nmm", "property": "relaxed structure and formation energy", "method": {"name": "r²SCAN", "program": "dft", "known_error": "On alloys and other crystals with few anions or none in our tests, it missed measured formation enthalpies by 0.05 eV per atom and volumes by 1.5% on average. Its competing phases and elements may have used any of our builds. Put on one zero, their energies agreed within 0.13 meV per atom in nine of ten, but about one magnetic run in fifty ended in another state."}, "notes": ["A learned potential took the relaxation's first steps, and DFT finished it. No distortion of lower symmetry was looked for, except any that an order of spins or orbitals brings, so the crystal may be unstable against one.", "The hull is built from a list of measured and predicted phases of these elements, in the same method. Most of those were relaxed by a learned potential and then loosely by DFT, which in a few left the potential's cell as it was.", "The states at the Fermi level are averaged over about 0.1 eV.", "A label such as Mg1 counts that element's sites, in the structure's order.", "The formation energy is relative to bcc Ba, hcp Mg and α-Ga."], "values": {"formation_energy_eV_per_atom": -0.217, "energy_above_hull_meV_per_atom": 73, "cohesive_energy_eV_per_atom": 2.29, "band_gap_eV": 0.0, "states_at_fermi_level_per_eV_per_atom": 0.55, "unenhanced_sommerfeld_coefficient_mJ_per_K2_per_mol_of_atoms": 1.3, "density_g_per_cm3": 3.56, "volume_Å3_per_atom": 29.81, "magnetic_order": "none", "dimensions_of_bonding": 3, "is_polar": false, "nearest_neighbours_Å": {"Mg–Ga": 2.85, "Ba–Ga": 3.5}, "neighbours": {"Ba": "4 Ga at 3.50 Å and 9 Mg (1 at 3.60, 4 at 3.65 and 4 at 3.75 Å)", "Mg1": "4 Ga at 2.85 Å, 4 Mg at 3.29 Å and 4 Ba at 3.65 Å [distorted cuboctahedron]", "Mg2": "1 Ga at 2.95 Å, 5 Ba (1 at 3.60 and 4 at 3.75 Å) and 4 Mg at 3.76 Å", "Ga": "5 Mg (4 at 2.85 and 1 at 2.95 Å) and 4 Ba at 3.50 Å"}, "lowest_mixture_of_other_formulas": [{"formula": "BaMgGa", "space_group": "P4/nmm", "share_of_atoms": 0.62, "formation_energy_eV_per_atom": -0.372, "structure_is_from": "OQMD"}, {"formula": "Ba2Mg17", "space_group": "R-3m", "share_of_atoms": 0.206, "formation_energy_eV_per_atom": -0.068, "structure_is_from": "the Materials Project"}, {"formula": "BaMg5Ga2", "space_group": "Immm", "share_of_atoms": 0.174, "formation_energy_eV_per_atom": -0.261, "structure_is_from": "OQMD"}], "energy_above_that_mixture_meV_per_atom": 73}, "structure": {"origin_choice": 2, "cell": {"a": 4.658, "c": 10.989}, "sites": [["Ba", "2c", 0.25, 0.25, 0.2552], ["Mg", "2a", 0.75, 0.25, 0], ["Mg", "2c", 0.25, 0.25, 0.5825], ["Ga", "2c", 0.25, 0.25, 0.8512]], "relaxed_in": "r²SCAN", "before_relaxation": {"source": "a calculated one from the Alexandria database", "space_group": "P4/nmm", "origin_choice": 2, "cell": {"a": 4.667, "c": 11.077}, "sites": [["Ba", "2c", 0.25, 0.25, 0.2562], ["Mg", "2a", 0.75, 0.25, 0], ["Mg", "2c", 0.25, 0.25, 0.5804], ["Ga", "2c", 0.25, 0.25, 0.8505]]}}, "notes_on_the_results": {"notes": ["Another structure of this formula, one from Alexandria in space group Cmcm, lies 52 meV per atom below the crystal. That structure has a formation energy of −0.270 eV per atom and 29.2 Å³ per atom, and is listed with 8 atoms in its primitive cell. On its own mesh of k-points, that structure's gap is zero in r²SCAN.", "No lower state came from starting with parallel or opposed spins."]}, "run_times": {"relaxation_and_ground_state": ["The learned potential PET-MAD, first guess at the structure, which DFT may not use (8 atoms): 15 s on 4 vCPUs (AMD EPYC).", "r²SCAN single point, 8 runs: from 13 s (8 atoms, 128 k-points, light settings) to 39 s (16 atoms, 64 k-points, spin-polarised, light settings) on 4 vCPUs (Intel Xeon), summing to 2.9 min.", "r²SCAN single point, 2 runs (16 atoms, 64 k-points, spin-polarised, light settings): 8 to 9 s each on 16 vCPUs (AMD EPYC).", "r²SCAN relaxation (8 atoms, 192 k-points, 4 steps): 19 s on 4 vCPUs (Intel Xeon).", "r²SCAN single point with band energies (8 atoms, 196 k-points, bands at 93 k-points): 16 s on 4 vCPUs (Intel Xeon).", "Together these used 19 vCPU-minutes."]}}